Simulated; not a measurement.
{"material": "amorphous Ta₂O₅", "defect": "Si in place of O", "method": "These results are calculated by density functional theory, in the hybrid HSE06 unless a key names another functional. The film is modelled by 6 periodic cells, with no surface, which were chosen from 8 for a low energy and a wide gap. First the learned potential PET-MAD-S 1.6 quenched them from the melt at about 70 K/ps, with springs to keep hot anions from pairing. r²SCAN then aged each by keeping whichever of over 100 local disturbances lowered it, and r²SCAN+rVV10 relaxed it to zero stress. Plain r²SCAN then relaxed its atoms once more. Each site is a random O atom of a cell. The film only relaxes about the defect, and isn't melted or annealed with it, so an impurity that was there during growth may be bonded otherwise. Our plane-wave PAW DFT code relaxed each charge at fixed volume and spin, first in r²SCAN (500 eV) from distorted starts and from the neighbouring charges' structures, and then in HSE06 (450 eV) from the best of those, at Γ. Spin–orbit coupling and zero-point motion are left out. Charged cells have Kumagai and Oba's correction, and vertical levels that of Gake et al., both in our own code, with the film's dielectric constants from perturbation theory in r²SCAN, at Γ in one to three of its cells.", "known_error": "In our tests, mostly on vacancies, H and main-group guests in oxides and nitrides, a site's thermodynamic level in HSE06 moved by 0.05 eV in VASP at the same structures (root mean square), by 0.2 in a cell four times as large, and by 0.2 with 60% more starts, which moved a mean of six sites by 0.1. Most hardly moved, and a few by 1 eV or more. Those starts moved HSE06's vertical levels by 0.4 eV, and formation energies in both HSE06 and r²SCAN by 0.2, apart from two sites in Si₃N₄. Where we compared them, HSE06's gaps of such cells lay from about 1.5 eV under measured ones (SiO₂ and AlN) to about 1 over (Nb₂O₅), so whether a level near an edge is in a real film's gap isn't settled.", "check_against_measurements": "In HSE06, eleven vertical levels in amorphous oxides were 0.9 eV from measured absorption, photoemission and detrapping energies (root mean square), which misses our bar of 0.6, though an absorption also has the attraction that these leave out. The error in a change was 1.2 eV, against 2.1 for predicting none. HSE06's thermodynamic levels in two silicate glasses failed against redox potentials in melts: under 80% of pairs were in order, and changes were worse than predicting none. A melt compensates each charge and these cells don't, and the errors follow the defect's charge, by about 1 eV for each unit.", "definitions": "A level is the Fermi level at which two relaxed charges are equal in energy, whatever barrier lies between them. A vertical level keeps the atoms of its first charge, and has no attraction between electron and hole. Each method's edges are its own highest filled and lowest empty levels of the same cell with nothing added. They can be tail states, and they and the film's own traps can lie on the miscoordinated atoms that a fast quench leaves. U is the level at which a charge gains an electron less that at which it loses one. It is given only at sites where every carrier is on or beside the defect, so its mean needn't be the difference of the mean levels. A carrier counts as spread if under about half of it lies in a sphere of 15 atoms' volume. So small a cell can't hold a shallow, hydrogen-like state. A state with no unpaired electron is spin-restricted. Each method has its own state of each charge, which is the lowest that it found, except that one with a spread carrier has to be 0.7 eV lower to count, and one with a carrier trapped elsewhere 0.5 eV. Charges that weren't tried can be lower, as the film itself can trap further carriers. A bond is any contact within 0.45 Å of the covalent radii's sum that no third atom bridges at over 80°. Formation energies have the Fermi level at the method's own valence edge, and exchange atoms with Si and O₂ molecules. They leave out what the glass itself gained, where undoing the defect shows a gain. An atom's spin or share is that in its Voronoi cell.", "charges_tried": ["+2", "+1", "0", "−1", "−2"], "site": "2 of 6", "place_angstrom": [0.71, 10.57, 8.87], "bonds_of_the_O_that_was_there_in_r2scan": "Ta at 1.80, Ta at 2.08 Å", "the_host_cells_atoms_by_number_of_bonds_in_r2scan": {"O": {"2": 39, "3": 36}, "Ta": {"5": 3, "6": 19, "7": 7, "8": 1}}, "structure_before_relaxing_made_from_the_r2scan_host": {"lattice_angstrom": [[10.972, 0.326, 0.178], [0.326, 10.692, 0.306], [0.178, 0.302, 11.403]], "positions_angstrom": {"O1": [9.12, 1.11, 5.41], "O2": [6.64, 9.66, 9.04], "O3": [6.94, 6.23, 7.43], "O4": [2.41, 11.3, 6.2], "O5": [-0.69, 6.85, 5.86], "O6": [4.7, 2.61, 10.35], "O7": [5.0, 7.22, 8.99], "O8": [5.05, 10.96, 4.93], "O9": [4.13, 5.21, 5.41], "O10": [1.78, 2.2, 9.85], "O11": [7.24, 2.14, 0.61], "O12": [6.12, 8.64, 3.87], "O13": [2.3, 6.56, 7.61], "O14": [3.1, 6.68, 10.69], "O15": [1.21, -0.17, 0.06], "O16": [9.2, 5.9, 4.28], "O17": [11.85, 8.94, 10.78], "O18": [10.72, 2.73, 11.84], "O19": [6.11, 3.66, 3.48], "O20": [3.36, 7.73, 4.37], "O21": [10.75, 1.38, 3.61], "O22": [0.74, 7.41, 3.54], "O23": [1.09, 4.45, 0.43], "O24": [10.9, 8.22, 8.24], "O25": [6.83, 5.93, 4.72], "O26": [7.34, 10.65, 6.46], "O27": [9.76, 2.86, 9.66], "O28": [2.49, 4.42, 9.53], "O29": [5.36, 8.13, 11.57], "O30": [5.08, 6.54, 2.51], "O31": [4.83, 9.87, 7.11], "O32": [9.37, 0.71, 1.64], "O33": [8.5, 4.32, 6.14], "O34": [7.92, 8.31, 6.05], "O35": [9.06, 9.84, 4.25], "O36": [0.17, 4.16, 8.31], "O37": [1.68, 2.04, 1.8], "O38": [10.62, 2.53, 6.91], "O39": [9.73, 5.13, 11.0], "O40": [7.64, 4.14, 8.94], "O41": [5.32, 7.67, 6.09], "O42": [-1.21, 10.54, 10.7], "O43": [2.3, 7.06, 1.43], "O44": [9.37, 5.84, 7.84], "O45": [1.03, 5.11, 5.94], "O46": [9.27, 8.24, 10.52], "O47": [0.05, 4.51, 2.79], "O48": [8.17, 2.11, 7.61], "O49": [3.13, 0.96, 8.37], "O50": [4.05, 9.06, 2.14], "O51": [7.53, 6.54, 10.31], "O52": [1.52, 9.93, 2.88], "O53": [2.13, 5.14, 3.78], "O54": [3.35, 3.11, 3.4], "O55": [2.87, 3.1, 7.06], "O56": [10.34, 6.9, 1.13], "O57": [4.72, 1.64, 1.7], "O58": [1.23, 2.74, 4.7], "O59": [5.44, 5.37, 10.97], "O60": [3.26, 9.29, 9.56], "O61": [6.61, 10.23, 1.36], "O62": [3.38, 4.55, 1.39], "O63": [5.05, 10.72, 10.9], "O64": [4.38, 2.5, 5.35], "O65": [4.72, 4.62, 8.47], "O66": [7.19, 1.25, 9.94], "O67": [7.52, 7.62, 1.45], "O68": [7.94, 5.13, 1.75], "O69": [11.21, 10.17, 6.13], "O70": [0.66, 6.06, 9.71], "O71": [6.82, 1.14, 3.43], "O72": [8.72, 3.01, 3.49], "O73": [9.09, 10.19, 8.16], "O74": [5.35, 1.66, 7.69], "Ta75": [2.46, 8.34, 2.86], "Ta76": [4.45, 6.31, 12.17], "Ta77": [7.82, 4.61, 3.48], "Ta78": [5.12, 9.08, 9.89], "Ta79": [0.24, 5.82, 4.24], "Ta80": [0.33, 6.09, 7.58], "Ta81": [2.77, 3.79, 5.21], "Ta82": [5.98, 8.61, 1.94], "Ta83": [0.95, 6.64, -0.04], "Ta84": [8.39, 6.34, 6.15], "Ta85": [1.78, 3.88, 2.24], "Ta86": [0.42, 0.71, 1.55], "Ta87": [5.6, 1.16, 0.05], "Ta88": [11.29, 4.23, 10.46], "Ta89": [8.83, 1.56, -0.27], "Ta90": [9.37, 9.85, 6.15], "Ta91": [8.78, 6.74, 11.74], "Ta92": [8.68, 1.03, 3.46], "Ta93": [0.26, 1.14, 5.36], "Ta94": [10.26, 9.46, 9.58], "Ta95": [5.11, 2.06, 3.51], "Ta96": [3.45, 2.87, 8.94], "Ta97": [7.32, 11.47, 8.37], "Ta98": [3.45, 6.04, 8.92], "Ta99": [6.5, 5.53, 9.11], "Ta100": [6.09, 9.38, 5.7], "Ta101": [3.84, 0.93, 6.44], "Ta102": [4.97, 6.63, 4.59], "Ta103": [2.15, 10.82, 9.91], "Ta104": [9.28, 3.69, 7.79], "Si105": [0.71, 10.57, 8.87]}}, "gap_in_hse06_ev": 4.84, "gap_in_r2scan_ev": 3.73, "levels": [{"charges": "+2/+1", "above_valence_edge_in_hse06_ev": 4.04, "below_conduction_edge_in_hse06_ev": 0.8, "above_valence_edge_in_r2scan_ev": 3.5, "notes_on_hse06": ["Here the spin changes on the atoms beside the Si, and hardly on the Si itself."]}, {"charges": "+1/0", "above_valence_edge_in_hse06_ev": 4.0, "below_conduction_edge_in_hse06_ev": 0.84, "above_valence_edge_in_r2scan_ev": 2.96, "notes_on_hse06": ["Here the spin changes on the atoms beside the Si, and hardly on the Si itself."]}, {"charges": "0/−1", "above_valence_edge_in_hse06_ev": 4.46, "below_conduction_edge_in_hse06_ev": 0.38, "above_valence_edge_in_r2scan_ev": 3.61}, {"charges": "−1/−2", "above_valence_edge_in_hse06_ev": 4.25, "below_conduction_edge_in_hse06_ev": 0.6, "above_valence_edge_in_r2scan_ev": 3.44}, {"charges": "+2/0", "above_valence_edge_in_hse06_ev": 4.02, "below_conduction_edge_in_hse06_ev": 0.82, "above_valence_edge_in_r2scan_ev": 3.23}, {"charges": "0/−2", "above_valence_edge_in_hse06_ev": 4.36, "below_conduction_edge_in_hse06_ev": 0.49, "above_valence_edge_in_r2scan_ev": 3.53}], "vertical_levels": [{"from_charge": "+1", "to_charge": "+2", "above_valence_edge_in_hse06_ev": 3.3, "below_conduction_edge_in_hse06_ev": 1.54}, {"from_charge": "0", "to_charge": "+1", "above_valence_edge_in_hse06_ev": 2.8, "below_conduction_edge_in_hse06_ev": 2.04}, {"from_charge": "−1", "to_charge": "0", "above_valence_edge_in_hse06_ev": 2.97, "below_conduction_edge_in_hse06_ev": 1.87}, {"from_charge": "−1", "to_charge": "−2", "above_valence_edge_in_hse06_ev": 4.93, "below_conduction_edge_in_hse06_ev": -0.09, "notes_on_hse06": ["Here it lies within the conduction band."]}, {"from_charge": "−2", "to_charge": "−1", "above_valence_edge_in_hse06_ev": 3.5, "below_conduction_edge_in_hse06_ev": 1.35}], "u_by_charge_in_hse06_ev": {"+1": -0.04, "0": 0.46, "−1": -0.21}, "states_in_hse06": [{"charge": "+2", "unpaired_electrons": 0, "carriers": "on or beside the defect", "lowest_of_the_charges_tried_at_fermi_levels": "below 4.02 eV", "formation_energy_in_r2scan_ev": 0.87, "correction_included_in_hse06_ev": 0.47, "bonds_of_the_added_Si": "O at 1.66, O at 1.70, O at 1.73, Ta at 2.54 Å", "new_bonds_between_anions": ["O10–Si105 at 1.69 Å", "O27–Si105 at 1.73 Å", "O38–Si105 at 1.66 Å"], "other_minima": [{"uncorrected_energy_over_this_in_hse06_ev": 0.49, "unpaired_electrons": 0}, {"uncorrected_energy_over_this_in_hse06_ev": 0.71, "unpaired_electrons": 0}], "unpaired_electrons_tried_in_either_method": [0, 2], "starts": {"HSE06": 3, "r²SCAN": 17}, "largest_force_ev_per_angstrom": 0.009, "relaxed_positions_of_atoms_that_moved_over_0.15_angstrom": {"O6": [4.52, 2.47, 10.4], "O10": [1.37, 2.42, 9.44], "O15": [1.19, 0.01, -0.19], "O27": [9.86, 2.59, 9.47], "O36": [0.01, 4.26, 8.29], "O38": [10.78, 2.31, 7.22], "O49": [2.96, 0.9, 8.39], "O52": [1.44, 9.85, 2.56], "O58": [1.14, 2.78, 4.83], "O60": [3.34, 9.06, 9.32], "O73": [9.17, 10.33, 8.18], "Ta88": [11.29, 4.38, 10.47], "Ta103": [1.91, 10.25, 9.83], "Ta104": [9.13, 3.81, 7.79], "Si105": [0.58, 12.19, 8.87]}}, {"charge": "+1", "unpaired_electrons": 1, "carriers": "on or beside the defect", "formation_energy_in_r2scan_ev": 4.37, "correction_included_in_hse06_ev": 0.18, "bonds_of_the_added_Si": "O at 1.67, O at 1.71, O at 1.72, Ta at 2.53, Ta at 3.15 Å", "new_bonds_between_anions": ["O10–Si105 at 1.71 Å", "O27–Si105 at 1.72 Å", "O38–Si105 at 1.67 Å"], "atoms_with_most_spin": [{"atom": "Ta103", "spin": 0.27, "from_the_added_atom_angstrom": 2.5, "bonds": "O at 1.91, O at 1.95, O at 2.06, O at 2.20, Si at 2.53 Å"}, {"atom": "Ta94", "spin": 0.23, "from_the_added_atom_angstrom": 3.1, "bonds": "O at 1.93, O at 1.96, O at 1.99, O at 2.00, O at 2.17, Si at 3.15 Å"}], "other_minima": [{"uncorrected_energy_over_this_in_hse06_ev": 0.4, "unpaired_electrons": 1}, {"uncorrected_energy_over_this_in_hse06_ev": 0.68, "unpaired_electrons": 3, "carriers": "some away from the defect"}], "unpaired_electrons_tried_in_either_method": [1, 3], "starts": {"HSE06": 5, "r²SCAN": 27}, "largest_force_ev_per_angstrom": 0.026, "relaxed_positions_of_atoms_that_moved_over_0.15_angstrom": {"O3": [6.9, 6.08, 7.37], "O6": [4.49, 2.46, 10.4], "O7": [5.05, 7.07, 9.0], "O10": [1.35, 2.38, 9.44], "O15": [1.05, 0.01, -0.21], "O17": [12.02, 8.93, 10.84], "O18": [10.61, 2.82, 11.78], "O27": [9.84, 2.58, 9.49], "O36": [0.01, 4.25, 8.31], "O38": [10.76, 2.31, 7.23], "O40": [7.74, 4.16, 9.06], "O46": [9.46, 8.21, 10.57], "O48": [8.06, 2.21, 7.55], "O49": [2.97, 0.88, 8.37], "O52": [1.45, 9.86, 2.59], "O54": [3.26, 3.01, 3.45], "O58": [1.12, 2.79, 4.86], "O60": [3.38, 9.02, 9.31], "O73": [9.21, 10.38, 8.18], "Ta94": [10.38, 9.58, 9.57], "Ta103": [1.94, 10.26, 9.8], "Ta104": [9.14, 3.81, 7.81], "Si105": [0.54, 12.15, 8.88]}}, {"charge": "0", "unpaired_electrons": 0, "carriers": "on or beside the defect", "lowest_of_the_charges_tried_at_fermi_levels": "above 4.02 eV and below 4.36 eV", "formation_energy_in_r2scan_ev": 7.33, "bonds_of_the_added_Si": "O at 1.69, O at 1.70, O at 1.78, Ta at 2.49 Å", "new_bonds_between_anions": ["O10–Si105 at 1.69 Å", "O27–Si105 at 1.78 Å", "O38–Si105 at 1.70 Å"], "other_minima": [{"uncorrected_energy_over_this_in_hse06_ev": 0.24, "unpaired_electrons": 0}, {"uncorrected_energy_over_this_in_hse06_ev": 0.3, "unpaired_electrons": 2, "carriers": "some trapped elsewhere in the film"}, {"uncorrected_energy_over_this_in_hse06_ev": 0.42, "unpaired_electrons": 0}, {"uncorrected_energy_over_this_in_hse06_ev": 0.74, "unpaired_electrons": 2, "carriers": "some trapped elsewhere in the film"}, {"uncorrected_energy_over_this_in_hse06_ev": 0.84, "unpaired_electrons": 2}], "unpaired_electrons_tried_in_either_method": [0, 2], "starts": {"HSE06": 8, "r²SCAN": 34}, "largest_force_ev_per_angstrom": 0.019, "relaxed_positions_of_atoms_that_moved_over_0.15_angstrom": {"O3": [6.9, 6.37, 7.47], "O5": [-1.01, 7.46, 6.15], "O7": [4.87, 7.09, 9.05], "O10": [1.06, 1.95, 9.42], "O11": [7.35, 1.95, 0.59], "O13": [2.31, 6.32, 7.53], "O15": [1.7, 0.17, 0.12], "O16": [9.22, 6.02, 4.38], "O17": [12.16, 9.19, 10.96], "O24": [11.25, 8.44, 8.41], "O27": [9.65, 2.75, 9.59], "O28": [2.57, 4.03, 9.53], "O34": [7.71, 8.37, 5.94], "O36": [-0.03, 4.23, 8.34], "O38": [10.6, 2.28, 7.3], "O40": [7.61, 4.3, 8.98], "O42": [-1.56, 9.97, 11.05], "O44": [9.32, 6.05, 7.84], "O45": [0.57, 5.48, 5.93], "O46": [10.07, 7.82, 10.63], "O51": [7.63, 6.73, 10.3], "O52": [1.37, 9.82, 2.68], "O54": [3.3, 2.96, 3.41], "O55": [3.03, 3.02, 6.99], "O56": [10.46, 6.76, 1.4], "O58": [1.13, 2.87, 5.05], "O66": [7.27, 1.11, 9.92], "O68": [8.08, 5.19, 1.85], "O70": [0.99, 5.98, 9.61], "Ta80": [0.25, 6.37, 7.66], "Ta81": [2.89, 3.7, 5.14], "Ta83": [0.78, 6.72, -0.12], "Ta84": [8.32, 6.54, 6.2], "Ta87": [5.7, 1.05, 0.08], "Ta89": [8.87, 1.16, -0.29], "Ta91": [8.92, 6.78, 11.79], "Ta94": [10.59, 9.87, 9.75], "Ta96": [3.87, 2.8, 8.81], "Ta98": [3.25, 5.84, 9.0], "Ta99": [6.47, 5.78, 9.2], "Ta103": [2.11, 10.66, 10.03], "Ta104": [9.1, 3.9, 7.86], "Si105": [0.07, 11.92, 8.95]}}, {"charge": "−1", "unpaired_electrons": 1, "carriers": "on or beside the defect", "formation_energy_in_r2scan_ev": 10.94, "correction_included_in_hse06_ev": -0.04, "bonds_of_the_added_Si": "O at 1.70, O at 1.75, Ta at 2.40, Ta at 2.56 Å", "new_bonds_between_anions": ["O27–Si105 at 1.75 Å", "O38–Si105 at 1.70 Å"], "atoms_with_most_spin": [{"atom": "Ta103", "spin": 0.47, "from_the_added_atom_angstrom": 2.6, "bonds": "O at 1.91, O at 1.99, O at 2.12, O at 2.20, O at 2.21, Si at 2.56 Å"}, {"atom": "Si105", "spin": 0.2}], "other_minima": [{"uncorrected_energy_over_this_in_hse06_ev": -0.26, "unpaired_electrons": 1, "carriers": "some trapped elsewhere in the film"}, {"uncorrected_energy_over_this_in_hse06_ev": 0.06, "unpaired_electrons": 1}, {"uncorrected_energy_over_this_in_hse06_ev": 0.4, "unpaired_electrons": 1}], "unpaired_electrons_tried_in_either_method": [1], "starts": {"HSE06": 4, "r²SCAN": 24}, "largest_force_ev_per_angstrom": 0.043, "relaxed_positions_of_atoms_that_moved_over_0.15_angstrom": {"O5": [-1.0, 7.4, 6.11], "O11": [7.36, 1.98, 0.53], "O15": [1.53, -0.05, 0.19], "O16": [9.21, 5.98, 4.4], "O17": [12.06, 9.19, 10.94], "O24": [11.15, 8.42, 8.43], "O27": [9.9, 2.71, 9.57], "O34": [7.7, 8.33, 5.96], "O36": [0.03, 4.21, 8.31], "O38": [10.65, 2.25, 7.28], "O40": [7.69, 4.25, 9.03], "O42": [-1.61, 10.0, 11.14], "O44": [9.32, 6.01, 7.84], "O45": [0.62, 5.45, 5.94], "O46": [9.92, 7.88, 10.7], "O54": [3.28, 2.96, 3.43], "O56": [10.41, 6.75, 1.42], "O58": [1.12, 2.87, 5.07], "O60": [3.24, 9.27, 9.41], "O68": [8.03, 5.17, 1.89], "Ta80": [0.24, 6.37, 7.68], "Ta83": [0.71, 6.75, -0.1], "Ta84": [8.32, 6.5, 6.21], "Ta89": [8.9, 1.2, -0.3], "Ta90": [9.41, 9.7, 6.22], "Ta94": [10.46, 9.82, 9.79], "Ta99": [6.46, 5.66, 9.2], "Ta103": [2.02, 10.72, 10.0], "Ta104": [9.15, 3.86, 7.85], "Si105": [-0.04, 11.72, 8.86]}}, {"charge": "−2", "unpaired_electrons": 0, "lowest_of_the_charges_tried_at_fermi_levels": "above 4.36 eV", "formation_energy_in_r2scan_ev": 14.38, "correction_included_in_hse06_ev": 0.05, "bonds_of_the_added_Si": "O at 1.75, O at 1.79, Ta at 2.42, Ta at 2.44 Å", "new_bonds_between_anions": ["O27–Si105 at 1.79 Å", "O38–Si105 at 1.75 Å"], "other_minima": [{"uncorrected_energy_over_this_in_hse06_ev": 0.54, "unpaired_electrons": 0}], "unpaired_electrons_tried_in_either_method": [0], "starts": {"HSE06": 4, "r²SCAN": 17}, "largest_force_ev_per_angstrom": 0.018, "relaxed_positions_of_atoms_that_moved_over_0.15_angstrom": {"O2": [6.55, 9.64, 8.9], "O5": [-0.98, 7.37, 6.07], "O10": [1.83, 2.28, 9.98], "O11": [7.38, 1.97, 0.5], "O15": [1.49, -0.08, 0.19], "O17": [12.06, 9.16, 10.94], "O24": [11.12, 8.38, 8.41], "O27": [9.89, 2.73, 9.56], "O34": [7.7, 8.32, 5.95], "O38": [10.61, 2.24, 7.25], "O42": [-1.61, 9.97, 11.13], "O45": [0.66, 5.42, 5.94], "O46": [9.92, 7.84, 10.71], "O54": [3.29, 2.97, 3.43], "O56": [10.41, 6.76, 1.45], "O58": [1.13, 2.85, 5.05], "O60": [3.26, 9.28, 9.36], "O66": [7.26, 1.11, 9.88], "O68": [8.02, 5.15, 1.91], "O73": [9.05, 10.03, 8.09], "Ta76": [4.32, 6.39, 12.15], "Ta80": [0.26, 6.33, 7.68], "Ta83": [0.7, 6.74, -0.1], "Ta84": [8.33, 6.49, 6.2], "Ta89": [8.94, 1.16, -0.35], "Ta90": [9.4, 9.68, 6.19], "Ta94": [10.44, 9.78, 9.76], "Ta99": [6.48, 5.66, 9.21], "Ta103": [1.95, 10.71, 9.98], "Ta104": [9.17, 3.83, 7.84], "Si105": [0.05, 11.72, 8.87]}}]}